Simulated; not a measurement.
{"formula": "Rb3Ce2YS6", "space_group": "C2/m", "property": "effective masses", "method": {"name": "r²SCAN+rVV10 without spin–orbit coupling or phonons, as the bare bands' conductivity masses, averaged over each edge's carriers at 300 K", "program": "The DFT code and BoltzTraP2 26.3.1", "known_error": "We have no test on magnets or on bands as narrow as its holes', whose masses depend strongly on the functional, and whose real carriers often hop as small polarons."}, "notes": ["A carrier's mass is the harmonic mean over directions.", "The distance to the next band is the least at one k-point, among the states within 0.1 eV of the edge.", "A density-of-states mass is that of one band with both spins which would hold as many carriers.", "The moments are held in their order, which a real crystal may have lost at 300 K. Another order, even of nearly the same energy, can halve or double a heavy mass.", "Values are capped at 50 mₑ. A heavier mass is only rough, and the interpolation's noise can make it far too light.", "Coordinates of k are in the reciprocal axes of the conventional cell.", "The remaining notes are on the crystal's structure and ground state.", "r²SCAN leaves the 4f electron of trivalent Ce at the Fermi level, which can make an insulator a metal. A partly filled 4f shell has several states in r²SCAN, and a calculation can end in one that is up to 0.1 eV per atom above the lowest.", "Beside the open 4f shell of trivalent Ce, Eu or Yb, the gap in r²SCAN+rVV10 usually opens at the 4f levels, and was 4 to 8 times too narrow in our tests on five oxides.", "r²SCAN+rVV10 can choose the wrong magnetic order, or give one to a crystal that really has none."], "caution": "Some of these results are doubtful; see the notes after them.", "structure": {"cell": {"a": 7.236, "b": 12.533, "c": 7.976, "beta": 107.61}, "sites": [["Rb", "2a", 0, 0, 0], ["Rb", "4g", 0, 0.3319, 0], ["Ce", "4h", 0, 0.1665, 0.5], ["Y", "2d", 0, 0.5, 0.5], ["S", "4i", 0.2422, 0, 0.6977], ["S", "8j", 0.2276, 0.3381, 0.6971]], "relaxed_in": "r²SCAN+rVV10", "starting_structure": "a calculated one from the Alexandria database"}, "values": {"electron_mass_mₑ": 1.1, "electron_masses_by_direction_mₑ": {"at 3° from the normal to the ab plane": 0.98, "at 3° from a": 1.2, "along b": 1.2}, "electron_density_of_states_mass_mₑ": 1.3, "effective_density_of_conduction_states_at_300_K_per_cm3": 3.6e+19, "conduction_bottom_at": "zone-boundary point k = (0, 1, 0)", "distance_to_the_next_conduction_band_of_its_spin_eV": 0.08, "distance_to_the_conduction_bottom_of_the_other_spin_eV": 0.11, "hole_mass_mₑ": "over 50", "hole_masses_by_direction_mₑ": {"along b": 38, "along a": 38, "normal to the ab plane": "over 50"}, "hole_density_of_states_mass_mₑ": 14, "effective_density_of_valence_states_at_300_K_per_cm3": 1.3e+21, "valence_top_at": "zone-boundary point k = (0, 0, 0.5)", "distance_to_the_next_valence_band_of_its_spin_eV": 0.0, "distance_to_the_valence_top_of_the_other_spin_eV": 2.04}, "ground_state": {"method": "r²SCAN+rVV10", "program": "dft", "energy_above_hull_meV_per_atom": 4, "magnetic_order": "ferromagnetic", "kind_of_order_is_decided_in_this_method": false}, "notes_on_the_results": {"notes": ["Holes, whose edge lies at the zone-boundary point k = (0, 0, 0.5): 37.8 mₑ along b, 38.3 along a and 1900 normal to the ab plane, with a harmonic mean of 57. Their density-of-states mass, that of one band with both spins which would hold as many carriers as all their valleys do, is 13.9 mₑ. At the edge's own wavevector, the next band of its spin lies 0.10 eV lower. Among the states within 0.1 eV of the edge, that vertical distance falls to zero. The other spin's edge lies about 2.04 eV lower.", "The gap of these bands, 0.76 eV, is well under HSE06's, 2.95, so their edges may be other states than the real ones, or have other shapes.", "The conduction band may be cerium's 4f, which r²SCAN misplaces.", "The remaining notes are on the crystal's structure and ground state.", "The magnetic order is undecided, since the lowest states are too close to rank with confidence.", "The gap depends on the order: in r²SCAN+rVV10 and on the same k-points, another state, with opposed spins and no net moment, has a gap that is 0.11 eV wider."]}, "run_times": {"this_property": ["r²SCAN+rVV10 single point with band energies, 6 runs (12 atoms, 5×5×5 k-mesh, spin-polarised): from 46 s to 2.1 min (both of those: bands at 320 k-points) on 16 vCPUs, summing to 8.1 min.", "BoltzTraP2, band interpolation and Boltzmann transport (12 atoms, 14 bands, 518 irreducible k-points): 11 s on 4 vCPUs (AMD EPYC).", "Together these used 2.2 vCPU-hours."]}}